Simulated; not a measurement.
{"formula": "CsW3Br3Cl4", "space_group": "P-31c", "property": "phonon spectrum", "method": {"name": "harmonic phonons by finite displacements in r²SCAN+U+rVV10", "program": "The DFT code for the forces and phonopy 4.13 for the interpolation, with our own scripts for the force constants and sums", "known_error": "In our tests of r²SCAN on insulators without moments, the highest optical frequency at Γ, without any longitudinal shift, was typically 1.3% from the measured one (91 crystals) and the entropy at 298 K 1.2% (62), with nine in ten within about 6 and 4%, but one soft polar mode was 30% too low."}, "notes": ["The force constants are from frozen waves at 4 distinct wavevectors, on a superlattice that is at least 20 Å across.", "The LO–TO splitting is from Born charges and ε∞ found by perturbation theory with r²SCAN+U.", "The sums over the modes are given whether or not the crystal survives to each temperature, and leave out anharmonicity and thermal expansion.", "An instability between the calculated wavevectors could be missed, as could a weak one to a uniform strain.", "The Debye temperature is that of a Debye spectrum with the same mean frequency, and can lie far from the usual one, which rests on the sound waves.", "The dispersion's lines are in the reciprocal axes of the conventional cell, and run from Γ up to the wave that doubles the primitive cell. A point with * is interpolated, which is least sure for the lowest branches, and can make a real mode imaginary. At ζ = 0 the longitudinal modes have their shift for that direction. Only the lowest and the highest modes are listed, and … stands for the rest.", "The values leave out spin–orbit coupling.", "The remaining notes are on the crystal's structure and ground state.", "A U works against bonds between atoms of Mo or W, and favours moments in their place. There are such bonds in this crystal, whose energy above the hull may therefore be much too high, unless the competing phases have them too.", "In our tests on five chlorides and bromides, the gap in r²SCAN with a U was up to 1.5 eV too narrow.", "With spin–orbit coupling a gap in r²SCAN+U+rVV10 is usually too narrow, so it needn't be nearer the real one than the gap without."], "caution": "Some of these results are doubtful; see the notes after them.", "values": {"has_imaginary_modes": null, "highest_frequency_cm-1": 327, "optical_frequencies_at_gamma_cm-1": [9, 23, 23, 25, 25, 26, 28, 30, 33, 38, 38, 44, 44, 44, 45, 45, 48, 48, 50, 52, 52, 61, 61, 63, 63, 64, 65, 70, 70, 74, 76, 77, 77, 82, 82, 82, 82, 91, 91, 92, 92, 98, 98, 98, 98, 125, 125, 127, 127, 161, 161, 161, 161, 161, 161, 167, 169, 170, 170, 171, 171, 171, 172, 176, 176, 176, 176, 182, 182, 184, 184, 184, 184, 189, 189, 189, 189, 193, 194, 200, 200, 200, 200, 201, 201, 204, 204, 205, 205, 206, 207, 211, 211, 216, 216, 216, 216, 217, 217, 218, 218, 221, 221, 222, 222, 262, 264, 264, 264, 264, 264, 273, 275, 292, 292, 301, 301, 301, 301, 303, 303, 303, 303, 311, 312, 321, 322, 327, 327], "frequencies_at_zone_boundary_cm-1": {"A": [13, 13, 13, 13, 18, 18, 22, 22, 32, 32, 34, 34, 34, 34, 45, 45, 45, 45, 48, 48, 50, 50, 50, 50, 62, 62, 62, 62, 65, 65, 70, 70, 75, 75, 78, 78, 78, 78, 86, 86, 86, 86, 96, 96, 96, 96, 98, 98, 126, 126, 126, 126, 161, 161, 161, 161, 161, 161, 168, 168, 171, 171, 171, 171, 175, 175, 176, 176, 176, 176, 182, 182, 184, 184, 184, 184, 189, 189, 189, 189, 194, 194, 200, 200, 200, 200, 201, 201, 205, 205, 205, 205, 207, 207, 211, 211, 216, 216, 216, 216, 218, 218, 218, 218, 221, 221, 221, 221, 264, 264, 264, 264, 264, 264, 274, 274, 292, 292, 301, 301, 301, 301, 303, 303, 303, 303, 311, 311, 323, 323, 327, 327], "M": [14, 15, 19, 21, 24, 24, 26, 27, 28, 30, 31, 33, 36, 37, 39, 42, 44, 44, 45, 47, 47, 49, 53, 60, 61, 61, 62, 63, 64, 66, 69, 70, 72, 76, 76, 79, 82, 83, 83, 85, 88, 89, 92, 94, 95, 96, 98, 102, 125, 125, 127, 128, 160, 160, 160, 161, 162, 162, 169, 170, 170, 171, 171, 171, 172, 172, 176, 176, 176, 176, 182, 182, 184, 184, 184, 184, 189, 189, 189, 189, 194, 194, 200, 200, 200, 200, 201, 201, 205, 205, 205, 205, 206, 206, 211, 211, 216, 216, 216, 216, 217, 217, 218, 218, 220, 221, 223, 223, 262, 263, 264, 264, 264, 265, 275, 275, 292, 292, 301, 302, 302, 303, 303, 303, 304, 304, 311, 311, 321, 321, 327, 327], "L": [18, 18, 20, 20, 22, 22, 25, 25, 26, 26, 34, 34, 36, 36, 39, 39, 44, 44, 46, 46, 52, 52, 56, 56, 60, 60, 62, 62, 64, 64, 69, 69, 77, 77, 78, 78, 80, 80, 84, 84, 89, 89, 92, 92, 97, 97, 100, 100, 126, 126, 127, 127, 161, 161, 161, 161, 162, 162, 169, 169, 170, 170, 171, 171, 172, 172, 176, 176, 176, 176, 182, 182, 184, 184, 184, 184, 189, 189, 189, 189, 194, 194, 200, 200, 200, 200, 201, 201, 205, 205, 205, 205, 206, 206, 211, 211, 216, 216, 216, 216, 217, 217, 218, 218, 221, 221, 224, 224, 262, 262, 264, 264, 265, 265, 275, 275, 292, 292, 301, 301, 302, 302, 303, 303, 304, 304, 311, 311, 321, 321, 327, 327]}, "dispersion_cm-1": {"(ζ, 0, 0)": {"ζ = 0": [0, 0, 0, 9, 23, 24, 25, 25, 26, 28, 30, 33, 39, 39, 44, 44, 45, 45, 46, 48, 49, "…", 312, 321, 322, 327, 327], "ζ = 1/4*": [7, 13, 15, 19, 19, 22, 26, 27, 28, 29, 33, 33, 35, 37, 39, "…", 312, 321, 322, 327, 327], "ζ = 1/2": [14, 15, 19, 21, 24, 24, 26, 27, 28, 29, 31, 33, 36, 37, 39, "…", 311, 311, 321, 321, 327, 327]}, "(ζ, ζ, 0)": {"ζ = 0": [0, 0, 0, 9, 23, 24, 25, 25, 26, 28, 30, 33, 39, 39, 44, 44, 45, 45, 46, 48, 49, "…", 312, 321, 322, 327, 327], "ζ = 1/3*": [19, 19, 19, 22, 24, 24, 26, 26, 28, 29, 29, 29, 37, 37, 39, 39, 45, 45, 46, 47, 49, 49, "…", 303, 304, 304, 311, 311, 321, 321, 327, 327], "ζ = 1/2": [14, 15, 19, 21, 24, 24, 26, 27, 28, 29, 31, 33, 36, 37, 39, "…", 311, 311, 321, 321, 327, 327]}, "(0, 0, ζ)": {"ζ = 0": [0, 0, 0, 13, 23, 23, 25, 25, 26, 28, 32, 33, 39, 39, 44, 44, 44, 45, 45, 48, 48, 50, 52, 52, 61, 61, "…", 312, 322, 324, 327, 327], "ζ = 1/4*": [7, 7, 11, 16, 19, 19, 24, 27, 29, 29, 32, 32, 37, 37, 44, 44, 45, 45, 45, 49, 49, 50, "…", 312, 322, 324, 327, 327], "ζ = 1/2": [13, 13, 13, 13, 19, 19, 22, 22, 32, 32, 34, 34, 34, 34, 45, 45, 45, 45, 48, 48, 50, 50, 50, 50, 62, 62, 62, 62, 65, 65, 70, 70, 75, 75, 78, 78, 78, 78, 86, 86, 86, 86, 96, 96, 96, 96, "…", 301, 301, 301, 301, 303, 303, 303, 303, 311, 311, 323, 323, 327, 327]}}, "density_of_states": {"bin_width_cm-1": 20, "percent_of_modes": [3, 9, 7, 9, 8, 1, 3, 0, 13, 11, 15, 3, 0, 6, 2, 8, 3]}, "mean_frequency_cm-1": 159, "mean_frequency_by_element_cm-1": {"Cs": 45, "W": 183, "Br": 103, "Cl": 213}, "debye_temperature_of_the_mean_frequency_K": 306, "widest_gap_cm-1": 37, "branch_groups": [{"branches": 48, "range_cm-1": [0, 102], "kinetic_energy_percent": {"Br": 50, "Cs": 25, "W": 17}}, {"branches": 4, "range_cm-1": [125, 128], "kinetic_energy_percent": {"Br": 58, "W": 36}}, {"branches": 56, "range_cm-1": [159, 225], "kinetic_energy_percent": {"Cl": 54, "W": 30, "Br": 16}}, {"branches": 8, "range_cm-1": [262, 275], "kinetic_energy_percent": {"W": 73, "Cl": 20}}, {"branches": 2, "range_cm-1": [292, 292], "kinetic_energy_percent": {"Cl": 95}}, {"branches": 10, "range_cm-1": [301, 312], "kinetic_energy_percent": {"Cl": 73, "W": 27}}, {"branches": 4, "range_cm-1": [321, 327], "kinetic_energy_percent": {"Cl": 82, "W": 17}}], "zero_point_energy_meV_per_atom": 29.7, "vibrational_free_energy_meV_per_atom": {"50 K": 28, "100 K": 22, "200 K": -2, "298 K": -36, "600 K": -185, "1000 K": -442}, "vibrational_entropy_J_per_K_mol_atoms": {"50 K": 7.3, "100 K": 15.9, "200 K": 29.2, "298 K": 38.3, "600 K": 55.2, "1000 K": 67.8}, "isochoric_heat_capacity_J_per_K_mol_atoms": {"50 K": 8.9, "100 K": 16.1, "200 K": 21.8, "298 K": 23.4, "600 K": 24.5, "1000 K": 24.8}, "isochoric_specific_heat_at_298_K_J_per_g_K": 0.242, "mean_on_site_force_constant_N_per_m": {"Cs": 20, "W": 447, "Br": 65, "Cl": 105}, "rms_displacement_along_one_axis_at_298_K_Å": null, "rms_displacement_along_one_axis_at_0_K_Å": null, "rms_displacement_by_axis_at_298_K_Å": null}, "structure": {"cell": {"a": 10.037, "c": 14.723}, "sites": [["Cs", "2b", 0, 0, 0], ["Cs", "2c", "1/3", "2/3", 0.25], ["W", "12i", 0.1824, 0.517, 0.6778], ["Br", "12i", 0.0426, 0.3522, 0.0836], ["Cl", "4f", "1/3", "2/3", 0.5421], ["Cl", "12i", 0.0454, 0.3734, 0.8212]], "relaxed_in": "r²SCAN+U+rVV10 (U = 3 eV on W)", "starting_structure": "a measured one from the Crystallography Open Database"}, "ground_state": {"method": "r²SCAN+U+rVV10", "program": "dft", "energy_above_hull_meV_per_atom": 239, "magnetic_order": "none"}, "notes_on_the_results": {"notes": ["The optical frequencies at Γ are without the shift of the longitudinal modes, which takes none above the highest.", "The zone's boundary is listed only where a wave doubles the cell. The softest mode there has 48% of its kinetic energy on W, 25% on Br, 14% on Cl and 13% on Cs, and moves the atoms mostly perpendicular to c.", "A mode at Γ or on the zone's boundary is too soft, beside the calculation's noise, to be sure of its frequency or that it's real, so the displacements are unsettled and may be far off, and the sums at 50 to 200 K are less sure than the rest.", "The remaining notes are on the crystal's structure and ground state.", "The crystal's relaxation began in space group P31c with 44 atoms in the primitive cell, and ended within 0.03 Å of the higher symmetry of space group P-31c.", "The lowest calculated mixture of competing phases rests on the fitted energy of W, with which that metal's compounds are usually off by 0.1 eV for each of its atoms, and seldom by over 0.3. Alloys and other metal-rich compounds of W are left out in r²SCAN+U+rVV10, and one of them might lower the mixture.", "The ground state's band edges weren't searched for again with spin–orbit coupling, so its gap with that may be too wide."]}, "run_times": {"this_property": ["r²SCAN+U+rVV10 single point, 105 runs: from 25 s (44 atoms, 24 k-points) to 5.5 min (88 atoms, 12 k-points) on 16 vCPUs, summing to 3.7 h.", "r²SCAN+U DFPT permittivity and Born charges with their ground state (44 atoms, 12 k-points, further k-points of its own for the field's response): 65 s on 16 vCPUs (AMD EPYC).", "phonopy, phonon spectrum and thermal properties from given force constants (44 atoms): 21 s on 4 vCPUs (Intel Xeon).", "phonopy, phonon density of states from given force constants (44 atoms): 5 s on 4 vCPUs (Intel Xeon).", "phonopy, phonon dispersion from given force constants (44 atoms): 3 s on 4 vCPUs (Intel Xeon).", "Together these used 59 vCPU-hours."]}}